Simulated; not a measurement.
{"formula": "KVS2", "space_group": "C2/c", "property": "Bader charges", "method": {"name": "r²SCAN+rVV10, with Bader's analysis of the density", "program": "our DFT code", "known_error": "In our tests on over 100 crystals, our DFT code's and VASP's mean charges of an element differed by 0.01 e in the median, and by about 0.3 e at most, in perchlorates, where our DFT code's match a calculation with all the electrons."}, "notes": ["Sites are numbered by element in the order of the structure's list, and are given only where an element's atoms differ by 0.05 e or more.", "A Bader charge is not an oxidation state: in a salt it's usually smaller, and in an alloy it also counts how the atoms share the space.", "Our own script averages the atoms' charges, and gives any maximum of the density on a bond between two like atoms of a non-metal or metalloid to those atoms.", "The remaining notes are on the crystal's structure and ground state.", "Without a U, the gap in r²SCAN+rVV10 of a compound with moments on an open d shell can be several times too narrow.", "r²SCAN+rVV10 can choose the wrong magnetic order, or give one to a crystal that really has none."], "structure": {"cell": {"a": 12.747, "b": 5.666, "c": 12.885, "beta": 119.28}, "sites": [["K", "8f", 0.1845, 0.113, 0.1045], ["V", "4e", 0, 0.3647, 0.25], ["V", "4e", 0, 0.8798, 0.25], ["S", "8f", 0.036, 0.372, 0.6381], ["S", "8f", 0.1583, 0.1175, 0.3532]], "relaxed_in": "r²SCAN+rVV10", "starting_structure": "a calculated one, made by putting other elements into a structure from the Materials Project or the Crystallography Open Database and relaxing it with the learned potential PET-OMat"}, "values": {"mean_charges_e": {"K": 0.84, "V": 1.38, "S": -1.11}, "charges_of_unlike_sites_e": {"S1": -1.09, "S2": -1.14}, "mean_basin_volumes_Å3": {"K": 22.2, "V": 11.3, "S": 34.0}}, "ground_state": {"method": "r²SCAN+rVV10", "program": "our DFT code", "energy_above_hull_meV_per_atom": 91, "magnetic_order": "antiferromagnetic"}, "notes_on_the_results": {"notes": ["The remaining notes are on the crystal's structure and ground state.", "The crystal's relaxation began in space group Fddd with 16 atoms in the primitive cell, and didn't keep that symmetry.", "Another structure of this formula, one built by analogy with a form of KCrS₂, in space group R-3m, lies 56 meV per atom below the crystal."]}, "run_times": {"this_property": ["Our DFT code, r²SCAN+rVV10 single point with Bader charges (32 atoms, 60 k-points, spin-polarised): 3.0 min on 16 vCPUs (Intel Xeon)."]}}